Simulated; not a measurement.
{"formula": "NaF", "space_group": "Fm-3m", "property": "the electronic and static permittivities, Born charges and optical vibrations at Γ", "method": {"name": "the dielectric response, starting from the crystal as relaxed in PBE", "program": "our DFT code", "run_in": "PBE", "as_run": ["Our DFT code calculated the response to a field and the vibrations at Γ by perturbation theory in PBE, for the relaxed crystal."], "by_quantity": ["birefringence: PBE, of the electrons alone, at long wavelengths; in size", "refractive index: PBE, of the electrons alone, at long wavelengths"], "in_general": "Perturbation theory gives the electronic permittivity and, except in most magnets, the Born charges. Where it can't take the ground state's functional, another stands in. Harmonic vibrations give the ions' part. Against measurements, r²SCAN's electronic permittivity was typically 5% off (HSE06's 2%), at worst 31% high or 66% low, and the top frequency 3%. Across 120 crystals, r²SCAN's static permittivity was typically 4% off below 20, and 21% above. Our DFT code gives the electrons' response and force constants. A repeat uses VASP. Our own scripts take slopes where runs give only forces or Berry phases, impose symmetry and sum rules, find the modes, and apply Gonze and Lee's formulas."}, "notes": ["Our DFT code calculated the response to a field and the vibrations at Γ by perturbation theory in PBE, for the relaxed crystal."], "structure": {"cell": {"a": 4.701}, "sites": [["Na", "4a", 0, 0, 0], ["F", "4b", 0.5, 0.5, 0.5]], "relaxed_in": "PBE", "starting_structure": "a measured one from the Crystallography Open Database"}, "values": {"electronic_permittivity": 1.86, "static_permittivity": 5.6, "refractive_index": 1.365, "birefringence": 0, "lowest_optical_vibration_at_Γ_in_cm⁻¹": 224, "highest_vibration_at_Γ_without_the_longitudinal_shift_in_cm⁻¹": 224, "highest_vibration_at_Γ_with_the_longitudinal_shift_in_cm⁻¹": 389}, "notes_on_the_results": {"notes": ["Electronic permittivity ε∞, with the ions held: 1.86. Well below the gap and above the vibrations, the mean gives a refractive index of 1.365.", "Born charges in e, as means over directions: Na +1.02, F −1.02.", "Static permittivity, with the ions free and the cell held: 5.63. The ions' part comes from the vibration at 224 cm⁻¹, whose kinetic energy is 55% F and 45% Na.", "Optical vibrations at Γ, without the longitudinal shift, in cm⁻¹: 224* (×3). Those marked * are infrared-active. With the field that a long polar wave brings, the highest frequency in any direction is 389 cm⁻¹."]}, "run_times": {"this_calculation": ["Our DFT code, PBE DFPT Γ-point phonons, permittivity and Born charges with their ground state (2 atoms, 7×7×7 k-mesh): 2 s on 4 vCPUs (Intel Xeon)."]}}